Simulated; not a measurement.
{"formula": "Sr2RhIrSn4", "space_group": "Amm2", "property": "orbital make-up of the electronic states", "method": {"name": "r²SCAN, with Löwdin's projections of the states", "program": "our DFT code", "known_error": "In our tests on 61 crystals, our DFT code and VASP agreed within 0.05 eV on a centre and 1 point on a share nine times in ten, but another choice of orbitals often changes a share by 10 to 60% of itself, and typically moves a centre by 0.1 eV, or by 0.3 for an early metal's d and 0.7 for a metal's p."}, "notes": ["Our DFT code projects the states on free atoms' orbitals, made orthogonal by Löwdin's method, and our own script averages over energy, so counts and shares are approximate.", "A shell's centre is the mean energy of the middle 80% of its filled states, over all its element's atoms, and its marks are the means around their 10% and 90% points. Its count includes its share of the bonds, so a formally empty shell has one too.", "Energies are from the Fermi level, and states are counted down to −12 eV, or −17 for Sn 5s and Sn 5p. A shell may have gaps between its marks, so its centre is a mean and needn't be a level. Weight in a distant band can pull a mark far out, and the centre too.", "Densities of states are of both spins, and are converged to about 5%, except beside narrow peaks and in dips. Those at the Fermi level are averaged over about 0.1 eV, so beside a steep edge they take in its tail.", "The rest of the states lies in shells that aren't named, such as most elements' outer s, or in no orbital, as between the atoms. Most metals' empty p shells aren't projected on, so their neighbours' counts and shares take in part of that weight.", "The empty d shell of Sr is projected on for the shares, and not for the counts.", "The d shell of Sr is wide enough to take in part of the neighbours' states, so its weight at the Fermi level can be too high.", "These states are calculated without spin–orbit coupling, which would split Ir 5d and Sn 5p."], "values": {"filled_shells": {"Rh 4d": {"electrons_per_atom": 8.6, "centre_eV": -2.37, "lower_mark_eV": -4.1, "upper_mark_eV": -1.1}, "Ir 5d": {"electrons_per_atom": 8.3, "centre_eV": -2.54, "lower_mark_eV": -4.5, "upper_mark_eV": -1.0}, "Sn 5s": {"electrons_per_atom": 1.5, "centre_eV": -7.52, "lower_mark_eV": -9.7, "upper_mark_eV": -2.7}, "Sn 5p": {"electrons_per_atom": 2.9, "centre_eV": -2.92, "lower_mark_eV": -6.4, "upper_mark_eV": -0.6}}, "states_at_the_fermi_level_per_eV_per_atom": 0.42, "mean_states_per_eV_per_atom_in_ranges_from_the_fermi_level": {"−1.5 to 0 eV": 0.58, "−0.3 to 0 eV": 0.43, "0 to 0.3 eV": 0.42, "0 to 1.5 eV": 0.34}, "shares_at_the_fermi_level_percent": {"Sn 5p": 39, "Sr 4d": 18, "Ir 5d": 15, "Rh 4d": 14, "Sn 5s": 8, "the rest": 6}, "states_at_the_fermi_level_per_eV_per_atom_of_its_element": {"Sr 4d": 0.31, "Rh 4d": 0.48, "Ir 5d": 0.5, "Sn 5s": 0.068, "Sn 5p": 0.33}}, "structure": {"cell": {"a": 7.652, "b": 4.371, "c": 11.683}, "sites": [["Sr", "2a", 0, 0, 0], ["Sr", "2b", 0.5, 0, 0.1178], ["Rh", "2a", 0, 0, 0.2736], ["Ir", "2b", 0.5, 0, 0.8438], ["Sn", "4c", 0.1991, 0, 0.7146], ["Sn", "4c", 0.2998, 0, 0.4006]], "relaxed_in": "r²SCAN", "starting_structure": "a calculated one from the Open Quantum Materials Database"}, "ground_state": {"method": "r²SCAN", "program": "our DFT code", "energy_above_hull_meV_per_atom": 2, "magnetic_order": "none"}, "notes_on_the_results": {"notes": ["Within 1.5 eV of the Fermi level the density of states, per eV and atom and averaged over about 0.1 eV, is highest (0.80) at −1.30 eV. Within 1.5 eV of the Fermi level it is lowest (0.29) at +1.30 eV."]}, "run_times": {"this_property": ["Our DFT code, r²SCAN single point with density of states, 2 runs (8 atoms, 405 k-points, 2,304-point k-mesh for the density of states): 49 to 50 s each on 16 vCPUs (AMD EPYC).", "Of these, the runs added for the analysis of the shells (methods run: r²SCAN) used 13 vCPU-minutes.", "Of these, the runs added for the analysis of the Fermi level (methods run: r²SCAN) used 13 vCPU-minutes.", "A calculation may also rest on runs that weren't added for it."]}}